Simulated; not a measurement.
{"formula": "GaAsO4", "space_group": "P3_121", "property": "relaxed structure and formation energy", "method": {"name": "r²SCAN", "program": "dft", "known_error": "On oxides and halides in our tests, it missed measured formation enthalpies by 0.07 eV per atom and volumes by 1% on average. Its competing phases and elements may have used one too. Put on one zero, their energies agreed within 0.13 meV per atom in nine of ten, but about one magnetic run in fifty ended in another state."}, "notes": ["A learned potential took the relaxation's first steps, and DFT finished it. No distortion of lower symmetry was looked for, except any that an order of spins or orbitals brings, so the crystal may be unstable against one.", "The hull is built from a list of measured and predicted phases of these elements, in the same method. Most of those were relaxed by a learned potential and then loosely by DFT, which in a few left the potential's cell as it was.", "A label such as O1 counts that element's sites, in the structure's order.", "The formation energy is relative to α-Ga, black As (not its usual form) and O₂ molecules.", "The gap in r²SCAN is typically 20 to 30% too narrow, by our tests."], "values": {"formation_energy_eV_per_atom": -1.65, "energy_above_hull_meV_per_atom": 0, "cohesive_energy_eV_per_atom": 4.5, "band_gap_eV": 4.13, "gap_is_direct": false, "least_direct_gap_eV": 4.2, "density_g_per_cm3": 4.2, "volume_Å3_per_atom": 13.75, "magnetic_order": "none", "dimensions_of_bonding": 3, "is_polar": false, "nearest_neighbours_Å": {"As–O": 1.68, "Ga–O": 1.83}, "neighbours": {"Ga": "4 O (2 at 1.83 and 2 at 1.84 Å) [GaO₄ tetrahedron, angles 105 to 113°]", "As": "4 O (2 at 1.68 and 2 at 1.69 Å) [AsO₄ tetrahedron, angles 107 to 113°]", "O1": "1 As at 1.69 Å and 1 Ga at 1.83 Å (As–O–Ga 129°)", "O2": "1 As at 1.68 Å and 1 Ga at 1.84 Å (As–O–Ga 128°)"}, "lowest_mixture_of_other_formulas": [{"formula": "Ga3O3(AsO4)", "space_group": "R3m", "share_of_atoms": 0.611, "formation_energy_eV_per_atom": -1.832, "structure_is_by_analogy": true}, {"formula": "As2O5", "space_group": "P2_12_12_1", "share_of_atoms": 0.389, "formation_energy_eV_per_atom": -1.209, "structure_is_from": "the Materials Project"}], "energy_above_that_mixture_meV_per_atom": -60}, "measured": ["Measured at 293 K: a = 4.993 Å and c = 11.366 Å (Revue de Chimie Minerale 20, 338, 1983; COD 1518033). The relaxed volume is 0.9% larger. In the measured cell, the relaxed fractional coordinates put every atom within 0.06 Å of its measured place. One Ga atom's 4 nearest O in the measured crystal lie at a mean of 1.77 Å, and in the relaxed one the same atoms lie at a mean of 1.83 Å. Either the calculation or the measurement may be at fault, since published coordinates are often much less sure than the cell.", "The measured pressure of the first change of structure is about 9 GPa, to a triclinic, nearly orthorhombic phase, at room temperature, by x-ray absorption, on a powder (Badro et al., arXiv:cond-mat/9707182, 1997).", "The measured elastic constants are C₁₁ = 59.3 GPa, C₁₂ = 21.1 GPa, C₃₃ = 103.5 GPa, C₄₄ = 30.7 GPa and C₆₆ = 19.1 GPa, by Brillouin spectroscopy, on a single crystal (Bhalerao et al., Inorganic Chemistry, 2010).", "Measured: density 4.2 g/cm³ (hexagonal, calculated from X-ray cell).", "Measured: density 4.2 g/cm³ (hexagonal).", "Measured: formation enthalpy -240.6 kcal/mol (298 K).", "Measured: volume 13.61 Å³/atom (173 K, diffraction)."], "structure": {"cell": {"a": 4.999, "c": 11.439}, "sites": [["Ga", "3a", 0.451, 0, "1/3"], ["As", "3b", 0.4491, 0, "5/6"], ["O", "6c", 0.0801, 0.6825, 0.2836], ["O", "6c", 0.1014, 0.7044, 0.7949]], "relaxed_in": "r²SCAN", "before_relaxation": {"source": "a measured one from the Crystallography Open Database", "space_group": "P3_121", "cell": {"a": 4.993, "c": 11.366}, "sites": [["Ga", "3a", 0.4504, 0, "1/3"], ["As", "3b", 0.4499, 0, "5/6"], ["O", "6c", 0.091, 0.6915, 0.2859], ["O", "6c", 0.0955, 0.6965, 0.7912]]}}, "notes_on_the_results": {"notes": ["Through its 4 O, Ga shares corners with 4 As. Through its 4 O, As shares corners with 4 Ga.", "Another structure of this formula, one from the Materials Project in space group C222_1, lies 13 meV per atom above the crystal.", "The relaxed crystal is itself among the listed phases, one from the Materials Project, and the Materials Project or the COD lists a sample in its space group.", "No moments survive from a start with parallel spins.", "The band gap is indirect, from M to Γ. The least direct gap lies at Γ."]}, "run_times": {"relaxation_and_ground_state": ["r²SCAN single point, 2 runs (18 atoms): 12 s (50 k-points, spin-polarised) and 46 s (243 k-points) on 4 vCPUs.", "r²SCAN relaxation (18 atoms, 50 k-points, 5 steps): 36 s on 4 vCPUs (AMD EPYC 7R13).", "r²SCAN single point with band energies, 2 runs (18 atoms, 50 k-points): 13 s (bands at 23 k-points) and 47 s (bands at 52 k-points) on 4 vCPUs (Intel Xeon).", "Together these used 10 vCPU-minutes."]}}